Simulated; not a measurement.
{"material": "amorphous Al₄₆Zr₃₀Si₁₅Hf₉ oxide", "nominal_atomic_percent": {"Al": 16.61, "Hf": 3.25, "O": 63.9, "Si": 5.42, "Zr": 10.83}, "how_its_cells_were_made": "The learned potential PET-MAD-S 1.6 cooled 6 melts of about 97 atoms (starting temperature 3100 to 4400 K) at 69 to 97 K/ps, with its pressure corrected to DFT's, to 45% of their starting temperature, and then to 300 K in a few ps. VASP, in r²SCAN+rVV10 without spin, then relaxed each glass's atoms and volume at 0 K. Springs kept the hot anions from pairing. So fast a quench leaves more disorder than a real glass has, and the composition may really crystallise or unmix.", "cells": 6, "density": {"method": "The volume that VASP's r²SCAN+rVV10 gave after the learned potential's quench.", "known_error": "It was 4% from the measured density (root mean square) in 45 oxide glasses and dense films.", "g_per_cm3": 4.5}, "thermal_conductivity": {"method": "Calculated by the harmonic theory of Allen and Feldman, in r²SCAN+rVV10 without spin, by our plane-wave PAW DFT code. That relaxed each cell's atoms again at its volume, to 0.003 eV/Å, and found its force constants by perturbation theory, at 500 eV and Γ. They were interpolated to 4×4×4 wavevectors, with the long-ranged forces of the Born charges. A mode's diffusivity sums its couplings to the others by the heat flux, and we gave that sum's delta function a Gaussian's standard deviation of 1.4 meV, which is four spacings of the lower half of the modes. The modes have Bose–Einstein statistics, and the structure is frozen at every temperature. Anharmonicity, the long free paths of sound waves, any electrons' heat and a film's interfaces are left out.", "known_error": "It usually reads low, and it failed its check on films. For about 55 bulk oxide glasses at room temperature, it gave a median 0.8 of the measured value, and 0.65 to 1.1 for eight in ten. About a quarter of those were measured as diffusivities, which we multiplied by our own heat capacities. For 19 oxide and nitride films the median was 0.8 too, but that range was 0.5 to 1.6, and it predicted the changes between one laboratory's films no better than assuming none. In–Zn and In–Ga–Zn oxides read 0.45 to 0.75, and no oxide of Hf or Zr could be checked. Other temperatures are nearly unchecked, and the cold values can be much lower still, as Si₃N₄'s was at 100 K.", "numerical_tests": "In tests on three to fourteen oxide cells each, other k-points, a higher cutoff or HSE06 moved the value at 300 K by under 2%. Twice the atoms moved Al₂O₃'s by 2%, and SiO₂'s by −1 ± 8%. VASP's force constants, with our own sum, agreed within 3% in two cells.", "at_300_k_w_per_m_k": 0.994, "its_standard_error_over_the_cells": 0.02, "by_cell_at_300_k_w_per_m_k": {"1": 0.937, "2": 0.977, "3": 1.03, "4": 1.02, "5": 1.03, "6": 0.969}, "thermal_diffusivity_at_300_k_mm2_per_s": 0.415, "by_temperature_w_per_m_k": {"100 K": 0.437, "150 K": 0.644, "200 K": 0.799, "250 K": 0.912, "300 K": 0.994, "400 K": 1.1, "500 K": 1.16, "600 K": 1.2}}, "minimum_thermal_conductivity": {"method": "Cahill and Pohl's formula, for comparison, with the speeds of sound from Voigt's averages of VASP's r²SCAN+rVV10 elastic constants. For those a learned potential proposed how the ions follow a strain.", "known_error": "For about 75 oxides and nitrides, the value at 300 K was a median 1.0 times the measured one, and 0.7 to 1.6 for eight in ten. Such cells' Young's moduli average about a fifth under the measured ones, so the speeds are probably a tenth low.", "longitudinal_and_transverse_speeds_km_per_s": [6.24, 3.39], "at_300_k_w_per_m_k": 1.2, "at_high_temperature_w_per_m_k": 1.4}, "thermodynamics": {"method": "Our harmonic sums over the same r²SCAN+rVV10 modes of our DFT code, at constant volume.", "known_error": "They weren't checked against measurements. They leave out anharmonicity, expansion, the glass transition and the configurational entropy.", "heat_capacity_j_per_g_k": {"100 K": 0.183, "150 K": 0.299, "200 K": 0.396, "250 K": 0.473, "300 K": 0.533, "400 K": 0.614, "500 K": 0.664, "600 K": 0.695}, "vibrational_entropy_at_300_k_j_per_k_and_mole_of_atoms": 15.7, "zero_point_energy_mev_per_atom": 83.6}, "vibrations": {"method": "Our sums over the same harmonic r²SCAN+rVV10 modes and Allen–Feldman diffusivities of our DFT code, with the cells pooled. A participation ratio is 1 where all atoms share a mode's energy equally.", "known_error": "They weren't checked against measurements. In four cells of various glasses, VASP's wavenumbers agreed within about 5 cm⁻¹ (root mean square). So small a cell describes the lowest band poorly, and overstates a localised mode's participation ratio.", "columns": ["per cent of the modes", "their mean diffusivity in mm²/s", "per cent of the conductivity at 300 K", "their mean participation ratio at Γ", "per cent of the infrared intensity at Γ, by the Born charges of every cell"], "by_wavenumber_per_cm": {"0 to 100": [4.9, 0.805, 13.7, 0.2, 0.6], "100 to 200": [13.7, 0.515, 23.8, 0.34, 3.4], "200 to 300": [15.7, 0.437, 21.5, 0.45, 8.4], "300 to 400": [14.5, 0.382, 15.6, 0.45, 13.6], "400 to 500": [13.2, 0.342, 11.0, 0.41, 16.6], "500 to 600": [10.8, 0.303, 6.7, 0.37, 14.5], "600 to 700": [8.5, 0.263, 3.8, 0.28, 12.5], "700 to 800": [6.7, 0.245, 2.2, 0.22, 10.3], "800 to 900": [5.8, 0.2, 1.2, 0.16, 9.0], "900 to 1000": [3.9, 0.147, 0.5, 0.09, 5.1], "1000 to 1100": [2.0, 0.114, 0.1, 0.05, 4.6], "1100 to 1200": [0.4, 0.097, 0.0, 0.03, 1.0], "1200 to 1300": [0.1, 0.015, 0.0, 0.02, 0.3]}}, "dielectric_response": {"method": "Perturbation theory in r²SCAN+rVV10 by our DFT code, on a shifted 2×2×2 mesh, with the ions' part from the harmonic modes at Γ. One soft mode can dominate that part in a cell, so these are medians over every cell.", "known_error": "These weren't themselves checked against measurements. In 356 oxide cells both constants were a median 2% above those of a method in VASP, whose static constant erred by about 25% against measured oxides. That one was 1.6 to 1.8 times too high for five of nine films with much La or Zr, and only 0.4 to 0.6 of the four highest measured constants, those of Nb₂O₅, SrTa₂O₆, LaLuO₃ and a bismuth borate.", "electronic_dielectric_constant": 3.47, "static_dielectric_constant": 13.6, "mean_born_charges_e": {"Al": 2.93, "Hf": 4.82, "O": -2.1, "Si": 3.39, "Zr": 4.76}}, "run_times": ["r²SCAN+rVV10 relaxation, perturbation theory with a field and Allen–Feldman sums in our DFT code, 6 runs (97 atoms): 421 to 767 s each on 16 vCPUs (AMD EPYC)."]}